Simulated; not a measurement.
{"formula": "ZrTaRu2", "space_group": "P4/mmm", "property": "relaxed structure and formation energy", "method": {"name": "r²SCAN", "program": "dft", "known_error": "On alloys and other crystals with few anions or none in our tests, it missed measured formation enthalpies by 0.05 eV per atom and volumes by 1.5% on average. Its competing phases and elements may have used any of our builds. Put on one zero, their energies agreed within 0.13 meV per atom in nine of ten, but about one magnetic run in fifty ended in another state."}, "notes": ["A learned potential took the relaxation's first steps, and DFT finished it. No distortion of lower symmetry was looked for, except any that an order of spins or orbitals brings, so the crystal may be unstable against one.", "The values with spin–orbit coupling rest on a further run, with no atom moved and the spins started along c. All the others leave it out.", "The hull is built from a list of measured and predicted phases of these elements, in the same method. Most of those were relaxed by a learned potential and then loosely by DFT, which in a few left the potential's cell as it was.", "In our tests the cohesive energies of 22 transition metals missed by 0.4 eV per atom on average, and a compound carries its elements' errors in proportion.", "The states at the Fermi level are averaged over about 0.1 eV.", "The formation energy is relative to ω-Zr (lower in r²SCAN than its usual form), bcc Ta and hcp Ru."], "caution": "Some of these results are doubtful; see the notes after them.", "values": {"formation_energy_eV_per_atom": -0.515, "energy_above_hull_meV_per_atom": 59, "cohesive_energy_eV_per_atom": 7.08, "band_gap_eV": 0.0, "states_at_fermi_level_per_eV_per_atom": 0.75, "unenhanced_sommerfeld_coefficient_mJ_per_K2_per_mol_of_atoms": 1.78, "density_g_per_cm3": 11.98, "volume_Å3_per_atom": 16.44, "magnetic_order": "ferromagnetic", "kind_of_order_is_decided_in_this_method": false, "net_moment_μB_per_formula_unit": 0.37, "formation_energy_with_spin_orbit_eV_per_atom": -0.522, "band_gap_with_spin_orbit_eV": 0.0, "states_at_fermi_level_with_spin_orbit_per_eV_per_atom": 0.76, "dimensions_of_bonding": 3, "is_polar": false, "nearest_neighbours_Å": {"Ta–Ru": 2.77, "Zr–Ru": 2.77}, "neighbours": {"Zr": "8 Ru at 2.77 Å, 2 Zr at 3.17 Å and 4 Ta at 3.22 Å", "Ta": "8 Ru at 2.77 Å, 2 Ta at 3.17 Å and 4 Zr at 3.22 Å", "Ru": "4 Zr at 2.77 Å, 4 Ta at 2.77 Å and 6 Ru (2 at 3.17 and 4 at 3.22 Å)"}, "lowest_mixture_of_other_formulas": [{"formula": "TaRu", "space_group": "P2/m", "share_of_atoms": 0.5, "formation_energy_eV_per_atom": -0.429, "structure_is_from": "our own calculations"}, {"formula": "ZrRu", "space_group": "Pm-3m", "share_of_atoms": 0.5, "formation_energy_eV_per_atom": -0.72, "structure_is_from": "the Materials Project"}], "energy_above_that_mixture_meV_per_atom": 59}, "structure": {"cell": {"a": 4.554, "c": 3.171}, "sites": [["Zr", "1a", 0, 0, 0], ["Ta", "1c", 0.5, 0.5, 0], ["Ru", "2e", 0, 0.5, 0.5]], "relaxed_in": "r²SCAN", "before_relaxation": {"source": "a calculated one from the Alexandria database", "space_group": "P4/mmm", "cell": {"a": 4.593, "c": 3.173}, "sites": [["Zr", "1a", 0, 0, 0], ["Ta", "1c", 0.5, 0.5, 0], ["Ru", "2e", 0, 0.5, 0.5]]}}, "notes_on_the_results": {"notes": ["Another structure of this formula, one built by analogy with a form of ZrTaTc₂, in space group Fm-3m, lies 2 meV per atom below the crystal, which counts as a tie, and has nearly the same volume.", "The magnetic order is undecided, since the lowest states are too close to rank with confidence. DFT often gives a metal weak moments that the real one lacks, so this one's may not be real."]}, "run_times": {"relaxation_and_ground_state": ["The learned potential PET-MAD, first guess at the structure, which DFT may not use (4 atoms): 20 s on 4 vCPUs (AMD EPYC).", "r²SCAN single point, 9 runs: from 5 s (4 atoms, 448 k-points, light settings) to 73 s (8 atoms, 256 k-points, spin-polarised, light settings) on 4 vCPUs, summing to 2.9 min.", "r²SCAN relaxation, 2 runs (4 atoms, 512 k-points, spin-polarised, 5 steps): 15 to 26 s each on 4 vCPUs (Intel Xeon).", "r²SCAN relaxation, 2 runs (4 atoms, 3,146 k-points, 5 steps): 13 s and 18 s (spin-polarised) on 16 vCPUs (Intel Xeon).", "r²SCAN single point with band energies (4 atoms, 3,146 k-points, bands at 301 k-points, spin-polarised): 20 s on 16 vCPUs (Intel Xeon).", "r²SCAN single point with density of states (4 atoms, 2,662 k-points, spin-polarised): 10 s on 16 vCPUs (Intel Xeon).", "r²SCAN+SOC single point with density of states (4 atoms, 2,662 k-points): 37 s on 16 vCPUs (Intel Xeon).", "Together these used 42 vCPU-minutes."]}}